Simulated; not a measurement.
{"formula": "Y2Fe2Si2C", "space_group": "C2/m", "property": "surface energy and work function", "of": {"face": "(0 0 1)", "termination": "YSi, with Fe at 1.00 Å beneath it as cut"}, "method": {"name": "r²SCAN on a slab", "program": "dft", "known_error": "In our r²SCAN tests on four faces of Fe and Ni, work functions were 0.25 to 1.0 eV too low, and Fe's mean surface energy matched measurement; other magnets' are untested."}, "notes": ["Those differ slightly, which adds to the error of any difference between the runs, and can by itself fail a check.", "The slab was started in the crystal's magnetic order, and no other was tried at the face.", "The surface stress is rough: in our test on one face of a metal, it went from 0.8 to 1.9 N/m with the mesh and the thickness.", "The moments are sizes, for each element's outermost atoms, however deep those lie. Each is within a sphere whose radius is about 0.4 of its atom's shortest bond, so a change in that bond at the face changes the value by that alone.", "The cut breaks 19.0 Y–Si (3.04 to 3.06 Å), 9.5 Y–Fe (3.17 Å) and 4.7 Y–Y (3.69 Å) bonds per nm², for the two new faces together.", "The slab is bare and stoichiometric. A learned potential (PET-OMat) chose its cut and starting positions, from which r²SCAN relaxed it. A reconstruction may have been missed, and no other thickness was tried.", "The remaining notes are on the crystal's structure and ground state.", "r²SCAN can give a metal moments that are too large, or that the real one lacks, and can choose the wrong order."], "caution": "The crystal's structure or ground state is in some doubt; see the notes after the results.", "values": {"surface_energy_J_per_m2": 1.3, "work_function_eV": 3.13, "tensile_surface_stress_averaged_over_directions_N_per_m": 1.0, "outer_atoms_move_out_from_slab_middle_A": {"Si": -0.03, "Y": -0.06}, "moment_within_spheres_of_topmost_atoms_μB": {"Fe": 1.5}, "their_moment_within_spheres_in_the_crystal_μB": {"Fe": 1.48}}, "structure": {"cell": {"a": 10.711, "b": 3.938, "c": 6.812, "beta": 130.12}, "sites": [["Y", "4i", 0.4413, 0, 0.707], ["Fe", "4i", 0.2007, 0, 0.0978], ["Si", "4i", 0.1595, 0, 0.7143], ["C", "2a", 0, 0, 0]], "relaxed_in": "r²SCAN", "starting_structure": "a calculated one from the Materials Project", "slab": {"atoms": 28, "thickness_A": 10.4, "surface_cell": {"a": 5.7, "b": 7.88, "gamma": 70.0}}}, "ground_state": {"method": "r²SCAN", "program": "dft", "energy_above_hull_meV_per_atom": 0, "magnetic_order": "antiferromagnetic"}, "notes_on_the_results": {"notes": ["The remaining notes are on the crystal's structure and ground state.", "In its magnetic order, a distortion shifts atoms by up to 0.02 Å, which is averaged out in the structure that is given."]}, "run_times": {"this_property": ["The learned potential PET-OMat, first guess at the structure, which DFT may not use (14 atoms): 15 s on 4 vCPUs (AMD EPYC).", "The learned potential PET-OMat, screening and relaxations of candidate slabs, 4 runs: from 44 s (at most 96 atoms, 1 face) to 3.1 min (at most 96 atoms, 14 faces) on 16 vCPUs (Intel Xeon), summing to 6.3 min.", "r²SCAN relaxation in a fixed cell, 4 runs (spin-polarised, cell with vacuum): from 66 s (28 atoms, 35 k-points, 5 steps) to 7.0 min (84 atoms, 15 k-points, 10 steps) on 16 vCPUs (AMD EPYC), summing to 13 min.", "r²SCAN single point, 8 runs (spin-polarised): from 84 s (28 atoms, 70 k-points, cell with vacuum) to 4.1 min (84 atoms, 28 k-points, cell with vacuum) on 16 vCPUs (AMD EPYC), summing to 18 min.", "r²SCAN relaxation in a fixed cell (84 atoms, 15 k-points, spin-polarised, cell with vacuum, 8 steps): 2.9 h on 16 vCPUs (AMD EPYC).", "r²SCAN single point (84 atoms, 28 k-points, spin-polarised, cell with vacuum): 42 min on 32 vCPUs (AMD EPYC).", "Together these used 79 vCPU-hours.", "These runs were for 5 cuts of its faces together."]}}